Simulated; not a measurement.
{"formula": "Hf2PS", "space_group": "R3m", "property": "optical response and colour of a metal", "method": {"name": "r²SCAN", "program": "dft", "known_error": "In our tests on 21 metals, its reflectance near 633 nm missed the measured one by 4 percentage points in the median, but by 19 to 28 in copper, TiN and AuAl₂, and in an earlier test by 38 in VN."}, "notes": ["The spectrum is that of independent particles, without local fields or spin–orbit coupling. The free electrons' damping isn't calculated, but taken as 0.1 eV. The transitions between bands are smeared by 0.1 eV, and their lifetimes, which would smooth peaks and dips, are left out.", "A reflectance is a flat surface's at normal incidence, and the colour is that of its mirror reflection in daylight. They and ε are means over polarisations. The film is free-standing and has that mean ε, and the sunlight is AM1.5G. The sphere is far smaller than the wavelength, and a value for a range is a mean over photon energy. The dip is the lowest clear local minimum from 390 to 750 nm, and its place is only rough.", "The lowest plasmon is taken as the first energy at which ε₁ rises through zero with an ε₂ under 2, or under 5 if that zero is sharp. The strongest peak of energy loss can lie far higher. Over 8 eV ε₁ often grazes zero, so the plasmon can be many eV wide, and another zero could have counted. Its energy hasn't been tested against measurement."], "structure": {"cell": {"a": 3.55, "c": 19.41}, "sites": [["Hf", "3a", 0, 0, 0], ["Hf", "3a", 0, 0, 0.1769], ["P", "3a", 0, 0, 0.5882], ["S", "3a", 0, 0, 0.4194]], "relaxed_in": "r²SCAN", "starting_structure": "a calculated one from the Alexandria database"}, "values": {"unscreened_plasma_energy_of_free_electrons_eV": 4.35, "least_unscreened_plasma_energy_over_polarisations_eV": 4.04, "polarisation_of_plasmon_and_onset": "along c", "lowest_plasmon_eV": 20.28, "interband_onset_eV": null, "reflectance_percent": {"450 nm": 43, "550 nm": 63, "633 nm": 63, "650 nm": 63}, "permittivity_at_633_nm": {"ε1": -7.6, "ε2": 24}, "dip_in_reflectance": {"wavelength_nm": 400, "reflectance_percent": 29}, "interband_ε2": {"0.5 eV": 36, "0.75 eV": 37, "1 eV": 35, "1.25 eV": 26, "1.5 eV": 27, "2 eV": 22, "3 eV": 6.1, "5 eV": 8.3}, "plasmonic_quality_−ε1/ε2_at_633_nm": 0.32, "colour_CIELAB": {"L*": 83, "a*": -4, "b*": 17, "C*": 18}, "sunlight_absorbed_by_an_opaque_piece_percent": 42, "daylight_through_a_10_nm_film_percent": 28, "width_of_hyperbolic_range_eV": 0.0, "absorption_of_a_small_sphere_in_water_um2_per_um3": {"400 to 700 nm": 24, "700 to 1350 nm": 5.1}, "mean_interband_ε2_from_800_to_2500_nm": 32}, "ground_state": {"method": "r²SCAN", "program": "dft", "energy_above_hull_meV_per_atom": 159, "magnetic_order": "none"}, "notes_on_the_results": {"notes": ["The free electrons' plasma energy is 4.35 eV (4.0 across c and 4.9 along c). The plasmon is given for light polarised along c, where the crystal conducts best. That polarisation's ε₁ first rises through zero at 1.30 eV, but with an ε₂ of 20 that is too damped to count as a plasmon. The lowest zero that is sharp, or has little loss, is the plasmon at 20.28 eV.", "Up to 8 eV, the mean ε₂ of the transitions between bands has local peaks of 43 at 0.8 eV and 10 at 5.6 eV. For light polarised along c, the ε₂ of the transitions between bands is already over 1 at 0.3 eV, the lowest energy that is looked at, so no onset is given. A clear window, in which it stays under 1 just above the plasmon, is looked for only where the plasmon lies under 5 eV.", "At 633 nm, depending on the polarisation, it reflects 65% across c and 60% along c, a contrast of 5 points.", "Between 0.5 and 5 eV, a small sphere of it in water absorbs with its most prominent peak at 2.84 eV, where its cross-section for each volume is 38 μm² per μm³ and ε is −2.7 + 7.8i for the polarisation that absorbs most. The sphere's plasmon needs ε₁ near −3.5 and a small ε₂.", "From 1.53 eV to 1.87 eV, ε₁ is negative for one polarisation and positive for another, and that is the widest of several such stretches. But to count as hyperbolic it has to be larger in size than ε₂ in both, and no such range is 0.05 eV wide. Within that stretch it comes nearest at 1.75 eV, where ε is −4.8 + 27i across c and 4.3 + 25i along c."]}, "run_times": {"this_property": ["r²SCAN single point with independent-particle optics (4 atoms, 864 k-points, 65 bands, k·p interpolation between the k-points): 62 s on 4 vCPUs (Intel Xeon)."]}}